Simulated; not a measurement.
{"formula": "K2Ce2S5", "space_group": "Cmce", "property": "spin–orbit splittings at the band edges", "method": {"name": "r²SCAN with spin–orbit coupling", "program": "dft", "known_error": "In our tests on 11 semiconductors with no atom heavier than tellurium, r²SCAN's split-off energies were typically 5% under the measured ones (in Carrier and Wei, arXiv:cond-mat/0403409), while its gaps are usually too narrow, and its spin splittings have had only one test against measurement (Sakano et al., arXiv:1205.3005)."}, "notes": ["The bands, and so the gap, were made self-consistent with spin–orbit coupling, with no atom moved.", "The crystal has an inversion, which with time reversal keeps every level twofold, so no band's spins are split.", "Coordinates of k are in the reciprocal axes of the conventional cell.", "The remaining notes are on the crystal's structure and ground state.", "r²SCAN leaves the 4f electron of trivalent Ce at the Fermi level, which can make an insulator a metal. A partly filled 4f shell has several states in r²SCAN, and a calculation can end in one that is up to 0.1 eV per atom above the lowest."], "caution": "The crystal's structure or ground state is in some doubt; see the notes after the results.", "structure": {"cell": {"a": 15.217, "b": 7.684, "c": 7.688}, "sites": [["K", "8d", 0.2058, 0, 0], ["Ce", "8f", 0, 0.1651, 0.3351], ["S", "4a", 0, 0, 0], ["S", "16g", 0.1139, 0.1453, 0.6449]], "relaxed_in": "r²SCAN+rVV10", "starting_structure": "a calculated one from the Alexandria database"}, "values": {"r²SCAN_gap_without_the_coupling_eV": 0.71, "r²SCAN_gap_with_the_coupling_eV": 0.59, "valence_top_at": "Γ", "conduction_bottom_at": "near k = (0.67, 0, 0)", "valence_spin_splitting_meV": 0, "valence_spin_splitting_coefficient_α_eV_Å": 0, "conduction_spin_splitting_meV": 0, "conduction_spin_splitting_coefficient_α_eV_Å": 0}, "ground_state": {"method": "r²SCAN+rVV10", "program": "dft", "energy_above_hull_meV_per_atom": 41, "magnetic_order": "none"}, "notes_on_the_results": {"notes": ["Without the coupling, the valence edge at the zone-boundary point k = (1, 0, 0) has three levels within 40 meV. With it, the second pair of levels there lies 65 meV lower than the first, and the third 105 meV lower. The closest fit to one threefold level has a split-off energy of 66 meV. That doesn't count as a value, since the fit misses one of the levels by 20 meV.", "Without the coupling, the conduction edge at the zone-boundary point k = (1, 0, 0) has three levels within 89 meV. With it, the second pair of levels there lies 88 meV higher than the first, and the third 114 meV higher. The closest fit to one threefold level has a split-off energy of 60 meV. That doesn't count as a value, since they may be unrelated f levels of Ce.", "The remaining notes are on the crystal's structure and ground state.", "At its size, the gap in r²SCAN+rVV10 is typically 20 to 40% too narrow, by our tests, and can be under half the real one.", "Its Ce comes out tetravalent, with no moment, which is doubtful in a compound without N, O, F or Cl: in our tests Ce was trivalent in all 30 such compounds that had a gap and a measured structure, though most of their formulas ask for that. So the real crystal, if it exists, may have moments on Ce, and then a narrower gap or none, whatever the method's usual error."]}, "run_times": {"this_property": ["r²SCAN single point, 2 runs (18 atoms): 16 s (3×3×3 k-mesh) and 33 s (90 k-points) on 4 vCPUs (Intel Xeon).", "r²SCAN single point with band energies (18 atoms, 48 k-points, bands at 77 k-points): 24 s on 16 vCPUs (Intel Xeon).", "r²SCAN single point with band energies (18 atoms, 48 k-points, bands at 9 k-points): 30 s on 4 vCPUs (Intel Xeon).", "r²SCAN+SOC single point with band energies (18 atoms, 36 k-points, with a search for the band edges over many further k-points): 35 s on 16 vCPUs (Intel Xeon).", "Together these used 21 vCPU-minutes."]}}